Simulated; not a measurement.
{"defect": "interstitial Si", "place": "1.2 Å into the amorphous SiO₂ from interface 2, strained Si₀.₇₅Ge₀.₂₅(001) under SiO₂", "stack": "SiO₂ on strained Si₀.₇₅Ge₀.₂₅(001)", "series": ["interstitial Si in a stack of SiO₂ on strained Si₀.₇₅Ge₀.₂₅(001), by its depth at interface 2, strained Si₀.₇₅Ge₀.₂₅(001) under SiO₂"], "model": "The clean cell has 208 atoms and is 10.9 × 10.9 Å in the plane. It repeats 18 Å of Si₀.₇₅Ge₀.₂₅ and 12 Å of amorphous SiO₂, with no vacuum. In the plane the Si₀.₇₅Ge₀.₂₅ has r²SCAN's lattice constant of Si (a = 5.444 Å). The alloy is ordered, but its atoms that bond to the film's anions are all Si, and so are those that bear H. Its band edges are those of a 16-atom cell of another order, which in r²SCAN lay within 0.06 eV (about 10% of the gap) of the mean of six random 64-atom ones. The film is one small, fully bonded network of about 2.2 g/cm³, which stands in for the glass. The channel's atoms with one, two and three bonds to O number 2, 5 and 2 at interface 1, and 2, 5 and 0 at interface 2. The cell has the bonds of a model of SiO₂ on Si(001). That is one of 48 networks that were annealed by switching bonds under a model of springs, with six H atoms on chosen sorts of site. The learned potential PET-MAD relaxed the lowest, and r²SCAN chose among eight for a low energy, a clean gap, a small field in the channel and a usual density. The cell was aged until 47 anneals and pushes with PET-MAD proposed nothing that r²SCAN put 0.01 eV lower. r²SCAN then relaxed its atoms and its period. A real interface has many local structures, and this is only one. The disorder of so small a cell leaves a built-in field of about 0.5 V/nm in the film, in HSE06, which shifts its levels with depth. The alloy's order has two planes of pure Si and two of half Ge in turn, which a trend with depth will follow. The three planes beside interface 2 have no Ge.", "method": "Plane-wave PAW DFT in our DFT code, with waves that fade out about a cutoff of 510 eV and end at 561, the one k-point (¼, ¼, ¼) and 0.01 eV of Gaussian smearing. The meta-GGA r²SCAN and the screened hybrid HSE06 each relaxed all the atoms, at a fixed lattice. The learned potential PET-MAD, which knows no charge, relaxed 114 starts near this site and proposed 32 forms. Rough neutral single points, and then the relaxed states' orbitals, suggested which charges could be stable with the Fermi level between about -1.6 and 2.5 eV on HSE06's scale below. No charge past ±4 was tried, nor past ±2 in a cell that differs from the clean one only by an O atom or an added H. r²SCAN relaxed the likeliest forms, and some that were built by rule, with the charge +2, +1 or 0. In each charge that it held, it also relaxed any new form among the lowest two that another learned potential found from those forms and 32 or more distortions. That search had two rounds, whose starts and forms are counted together, repeats included. The second had more and other distortions, and handed up to twice as many forms to r²SCAN. HSE06 relaxed the lowest of them and further starts, with the charge +2, +1 or 0. Each charge's lowest state was then solved again, in every functional, with a free spin and a search for lower electronic states. A charge counts only if it stays at the defect. Its periodic images are removed by this study's own solution of Komsa and Pasquarello's model, with a Gaussian charge and a fitted dipole between layers of calculated permittivity, lined up at the far atoms. As a check, HSE06 relaxed each state again in a cell of twice the area, without that search. A layer's band edges are calculated apart, in the same functional on a k-mesh, and lined up by the potential at its inner atoms. They are the bulk material's, and lack a thin layer's confinement, though a monolayer's are those of the lone sheet. A crystal's have r²SCAN's shift from spin–orbit coupling, which nothing else has, and a glass's lie in the tails of its bands. No energy has vibrations or temperature.", "known_errors": "Against 10 measured levels of dangling bonds at Si and SiC under SiO₂, HSE06 was 0.58 eV off on average (28% of the gap). That failed our check, as it did no better between like cases than predicting no change. On Si its +1/0 levels were on average 0.31 eV too low (28%), and its 0/−1 levels 0.13 eV too high (12%). On SiC those of a C adatom over a second-layer C, which may not be the measured centre, were 2.01 eV too high (62%). Against 46 measured levels of main-group defects in bulk crystals, placed in the middle of such stacks' channels, HSE06 gave a value for 43, and was 0.13 eV off on average (7% of the gap). That missed our marks, but beat predicting no change between like cases. Against 24 measured levels of transition metals placed likewise, HSE06 was 0.18 eV off on average (13% of the gap). That passed our check. Against 9 measured levels in insulators, which are less surely assigned, HSE06 gave a value for 7, and was 0.54 eV off on average (8% of the insulator's calculated gap), mostly too low. That missed our marks, but beat predicting no change between like cases. Against 36 measured valence offsets at insulators, HSE06 was 0.73 eV off on average (36% of their size), mostly too low. That missed our marks, but beat predicting no change between like cases. HSE06's isotropic hyperfine couplings were a median of 22% from 9 measured ones. That missed our marks, but beat predicting no change between like cases. A 4×4 k-mesh moved r²SCAN's formation energies of seven defects by up to 0.03 eV (about 1%) in a stack on Si that is 12 Å wide, and a Si vacancy's by 0.18 eV (about 5%) in one of 11 Å. The search for forms had one round unless the method says two, and it can miss a lower one, above all in a glass. After one round, a harder search put some charge over 0.1 eV lower in r²SCAN in 18 of 70 random defects, by 0.55 eV on average (19% of those formation energies) and up to 1.3. After two, a third round did so in 8 of 50 others, by 0.47 eV on average (23% of those formation energies) and up to 1.0. A state with fewer than two unpaired electrons had our DFT code's light search for lower electronic states, and its standard one lowered none of 180 such states. In 139 defects, VASP's r²SCAN levels on the same structures differed by 0.02 eV on average (0.8% of the first layer's HSE06 gap).", "notes": ["In HSE06 these atoms have left their sites in the clean stack, by up to 2.5 Å: in charge 0, O184. The energies and levels of such a charge include that rearrangement.", "In HSE06's charge 0 the added atom has pushed one of the stack's own over 2 Å away. The place given is the added atom's, and the trap may lie several Å from it.", "The defect may have further levels in its own layer's wider gap, since a charge whose orbital lies in the bands of Si₀.₇₅Ge₀.₂₅ can't be kept on it here.", "At a level outside the gap of Si₀.₇₅Ge₀.₂₅, one of the two charges would in time give its carrier to those bands. It stays at the defect here, since this thin cell's gap is wider or its own atoms hold it."], "conventions": "Edges, levels and orbitals count from each functional's own valence edge of Si₀.₇₅Ge₀.₂₅, where that layer comes nearest to the defect. A formation energy has the Fermi level there, and exchanges atoms with Si. A solid element has its r²SCAN structure, a dense k-mesh, and no spin unless it's Cr, Mn, Fe, Co or Ni. Atoms keep their numbers in the clean stack. The near atoms' places count from the defect's centre, with z across the layers. Each is at its periodic image nearest that, so a bond may cross the cell's edge. An IAO charge is an atom's charge in our DFT code's intrinsic atomic orbitals. A distortion includes any shift of whole layers against each other, which so small a cell can exaggerate.", "band_edges_eV": {"HSE06": {"Si₀.₇₅Ge₀.₂₅": {"valence": 0.0, "conduction": 0.91}, "amorphous SiO₂": {"valence": -4.32, "conduction": 3.16}}, "HISS": {"Si₀.₇₅Ge₀.₂₅": {"valence": 0.0, "conduction": 1.17}, "amorphous SiO₂": {"valence": -4.83, "conduction": 3.71}}, "TASK": {"Si₀.₇₅Ge₀.₂₅": {"valence": 0.0, "conduction": 0.84}, "amorphous SiO₂": {"valence": -4.06, "conduction": 4.43}}, "r²SCAN": {"Si₀.₇₅Ge₀.₂₅": {"valence": 0.0, "conduction": 0.57}, "amorphous SiO₂": {"valence": -3.7, "conduction": 2.67}}, "G₀W₀ from HSE06, in the bulk crystal, on HSE06's scale, with no like correction to the defect's levels": {"known_error": "G₀W₀'s edges aren't shown to be better than the hybrids'. It has no vertex terms or vibrations, its gap of Si is 1.41 eV, or 26% over the 1.12 measured at room temperature, and a start from r²SCAN made seven crystals' gaps 6 to 15% narrower.", "Si₀.₇₅Ge₀.₂₅": {"valence": -0.55, "conduction": 0.63}}}, "lowest held charges as the Fermi level rises through the gap of Si₀.₇₅Ge₀.₂₅": {"HSE06": ["0"], "HISS": ["0"], "TASK": ["0"], "r²SCAN": ["0"]}, "charge_transition_levels": [{"charges": "+2/+1", "eV": {"HSE06": 0.13, "HISS": 0.23, "TASK": -0.19, "r²SCAN": -0.16}, "against Si₀.₇₅Ge₀.₂₅": {"in the gap": ["HSE06", "HISS"], "under the valence edge": ["TASK", "r²SCAN"]}, "in_HSE06": {"both_charges_can_be_the_lowest": false, "mass_weighted_distortion_angstrom_root_u": 4.6, "note": "The two charges differ in their bonds, so the distortion and any relaxation energy include that rebonding, which may have a barrier.", "from the edges of Si₀.₇₅Ge₀.₂₅, eV": {"over_valence": 0.13, "under_conduction": 0.79}, "from the edges of amorphous SiO₂, eV": {"over_valence": 4.44, "under_conduction": 3.03}, "eV in a cell of twice the area": 0.04}}, {"charges": "+2/0", "eV": {"HSE06": -0.81, "HISS": -0.7, "TASK": -1.3, "r²SCAN": -1.03}, "against Si₀.₇₅Ge₀.₂₅": {"under the valence edge": ["HSE06", "HISS", "TASK", "r²SCAN"]}, "in_HSE06": {"both_charges_can_be_the_lowest": true, "mass_weighted_distortion_angstrom_root_u": 14.3, "note": "The two charges differ in their bonds, so the distortion and any relaxation energy include that rebonding, which may have a barrier.", "from the edges of Si₀.₇₅Ge₀.₂₅, eV": {"over_valence": -0.81, "under_conduction": 1.73}, "from the edges of amorphous SiO₂, eV": {"over_valence": 3.5, "under_conduction": 3.97}, "eV in a cell of twice the area": -0.79}}, {"charges": "+1/0", "eV": {"HSE06": -1.76, "HISS": -1.64, "TASK": -2.41, "r²SCAN": -1.9}, "against Si₀.₇₅Ge₀.₂₅": {"under the valence edge": ["HSE06", "HISS", "TASK", "r²SCAN"]}, "in_HSE06": {"both_charges_can_be_the_lowest": false, "mass_weighted_distortion_angstrom_root_u": 15.7, "note": "The two charges differ in their bonds, so the distortion and any relaxation energy include that rebonding, which may have a barrier.", "from the edges of Si₀.₇₅Ge₀.₂₅, eV": {"over_valence": -1.76, "under_conduction": 2.67}, "from the edges of amorphous SiO₂, eV": {"over_valence": 2.56, "under_conduction": 4.91}, "at the fixed atoms of charge +1": {"vertical_level_eV": 0.58, "relaxation_energy_eV": 2.34}, "eV in a cell of twice the area": -1.63}}], "U = E(q+1) + E(q−1) − 2E(q), in eV, by q": {"+1": {"HSE06": -1.88, "HISS": -1.86, "TASK": -2.22, "r²SCAN": -1.74}}, "charge_states": [{"charge": "+2", "formation_energy_eV": {"HSE06": 3.31, "HISS": 3.1, "r²SCAN": 3.7}, "in_HSE06": {"net_spin_moment_mu_B": 0, "atoms": [{"atom": "Si209", "bonds_angstrom": {"O189": 1.582, "O184": 1.74, "O155": 1.804, "Si136": 2.385}, "bond_angles_degrees": [82.0, 93.2, 107.1, 112.8, 127.8, 133.9], "iao_charge": 1.23}, {"atom": "Si136", "bonds_angstrom": {"O165": 1.591, "O150": 1.604, "O162": 1.632, "Si209": 2.385}, "bond_angles_degrees": [96.1, 107.7, 109.5, 112.3, 114.5, 116.4], "iao_charge": 1.56, "iao_charge_in_the_clean_stack": 1.86}, {"atom": "O189", "bonds_angstrom": {"Si209": 1.582, "Si129": 1.635}, "bond_angles_degrees": [165.7], "iao_charge": -0.9, "iao_charge_in_the_clean_stack": -0.92}], "new_bonds_angstrom": {"Si136–Si209": 2.38, "O155–Si209": 1.8, "O184–Si209": 1.74, "O189–Si209": 1.58}, "broken_bonds_angstrom": {"Si136–O189": 2.93}, "largest_move_of_a_host_atom_angstrom": {"within 5 Å": 0.98, "beyond": 0.86}, "included_correction_for_periodic_images_eV": 0.31, "near_atoms_angstrom": {"Si209": [0.35, 0.46, -0.27], "O155": [-1.2, -0.24, 0.33], "O189": [1.41, -0.71, -0.31], "O184": [0.3, 1.27, 1.27], "Si5": [-0.96, 0.26, 2.07], "Si120": [-2.58, -1.08, -0.37], "Si136": [1.06, 1.35, -2.37], "Si129": [2.36, -2.0, 0.02], "O170": [-1.91, -1.97, -1.5], "O150": [0.37, 0.22, -3.27], "O185": [1.36, -3.14, 0.53], "Si6": [1.4, 2.55, 2.02], "Si14": [0.11, -1.41, 3.28], "O202": [-3.49, 0.13, -0.89], "O156": [2.07, 3.11, 0.65], "O154": [3.23, -1.53, 1.3], "O162": [2.69, 1.37, -2.42], "O165": [0.56, 2.85, -2.59]}}, "change of HSE06's formation energy in a cell of twice the area, eV": 0.02, "higher_forms_without_the_electronic_search": {"r²SCAN": [{"eV_higher": 0.19, "net_spin_moment_mu_B": 0, "new_bonds_angstrom": {"Si136–Si209": 2.34, "O156–Si209": 1.82, "O184–Si209": 1.73, "O189–Si209": 1.59}, "broken_bonds_angstrom": {"Si136–O189": 3.02}}, {"eV_higher": 0.5, "net_spin_moment_mu_B": 0, "new_bonds_angstrom": {"H110–Si209": 1.76, "O170–Si209": 2.15, "O185–Si209": 1.75}}, {"eV_higher": 0.65, "net_spin_moment_mu_B": 0, "new_bonds_angstrom": {"Si136–Si209": 2.37, "O154–Si209": 1.81, "O184–Si209": 1.73, "O189–Si209": 1.64}, "broken_bonds_angstrom": {"Si136–O189": 3.02}}, {"eV_higher": 0.96, "net_spin_moment_mu_B": 0, "new_bonds_angstrom": {"O155–Si209": 1.83, "O184–Si209": 1.78, "O189–Si209": 2.09}}, {"eV_higher": 1.36, "net_spin_moment_mu_B": 0, "new_bonds_angstrom": {"O155–Si209": 1.85, "O185–Si209": 1.82, "O189–Si209": 1.98}}]}}, {"charge": "+1", "formation_energy_eV": {"HSE06": 3.43, "HISS": 3.32, "r²SCAN": 3.55}, "in_HSE06": {"net_spin_moment_mu_B": 1, "atoms": [{"atom": "Si209", "bonds_angstrom": {"O189": 1.597, "O184": 1.622, "O155": 1.818, "Si136": 2.371}, "bond_angles_degrees": [91.8, 93.6, 105.4, 117.0, 118.9, 131.1], "iao_charge": 1.28}, {"atom": "Si5", "bonds_angstrom": {"O155": 1.857, "Si14": 2.295, "Si13": 2.323}, "bond_angles_degrees": [112.0, 119.5, 121.9], "iao_charge": 0.38, "iao_charge_in_the_clean_stack": 1.07}, {"atom": "O184", "bonds_angstrom": {"Si209": 1.622, "Si6": 1.677}, "bond_angles_degrees": [145.4], "iao_charge": -0.9, "iao_charge_in_the_clean_stack": -0.89}, {"atom": "Si136", "bonds_angstrom": {"O165": 1.602, "O150": 1.614, "O162": 1.649, "Si209": 2.371}, "bond_angles_degrees": [101.2, 105.2, 110.6, 112.4, 112.9, 114.6], "iao_charge": 1.49, "iao_charge_in_the_clean_stack": 1.86}, {"atom": "O189", "bonds_angstrom": {"Si209": 1.597, "Si129": 1.622}, "bond_angles_degrees": [165.8], "iao_charge": -0.92, "iao_charge_in_the_clean_stack": -0.92}], "new_bonds_angstrom": {"Si136–Si209": 2.37, "O155–Si209": 1.82, "O184–Si209": 1.62, "O189–Si209": 1.6}, "broken_bonds_angstrom": {"Si5–O184": 2.78, "Si136–O189": 2.9}, "largest_move_of_a_host_atom_angstrom": {"within 5 Å": 0.94, "beyond": 0.82}, "hirshfeld_spins": {"Si5": 0.51}, "hyperfine_couplings_MHz": [{"atom": "Si5", "isotope": "Si-29", "isotropic": -303.3, "principal_values": [-449.8, -231.7, -228.2]}, {"atom": "O155", "isotope": "O-17", "isotropic": -38.6, "principal_values": [-43.5, -36.5, -35.8]}, {"atom": "Si22", "isotope": "Si-29", "isotropic": -28.3, "principal_values": [-38.3, -23.7, -22.8]}, {"atom": "O161", "isotope": "O-17", "isotropic": -17.9, "principal_values": [-30.6, -11.6, -11.5]}], "included_correction_for_periodic_images_eV": 0.1, "near_atoms_angstrom": {"Si209": [0.33, 0.48, -0.18], "O155": [-1.24, -0.26, 0.35], "O189": [1.37, -0.73, -0.26], "O184": [0.43, 1.46, 1.11], "Si5": [-1.49, -0.23, 2.19], "Si120": [-2.58, -1.08, -0.41], "Si136": [1.02, 1.31, -2.3], "Si129": [2.34, -1.99, 0.05], "O170": [-1.88, -1.95, -1.55], "O150": [0.38, 0.22, -3.29], "O185": [1.37, -3.16, 0.55], "Si6": [1.4, 2.54, 1.95], "Si14": [0.13, -1.41, 3.3], "O202": [-3.49, 0.14, -0.93], "O154": [3.24, -1.54, 1.31], "O162": [2.67, 1.37, -2.38], "O165": [0.54, 2.82, -2.55], "O156": [2.28, 3.28, 0.81], "Si13": [-2.55, 1.54, 3.26]}}, "change of HSE06's formation energy in a cell of twice the area, eV": -0.06, "higher_forms_without_the_electronic_search": {"r²SCAN": [{"eV_higher": 0.05, "net_spin_moment_mu_B": 1, "new_bonds_angstrom": {"Si136–Si209": 2.35, "O155–Si209": 1.64, "O184–Si209": 1.75, "O189–Si209": 1.6}, "broken_bonds_angstrom": {"Si5–O155": 2.73, "Si136–O189": 2.88}}, {"eV_higher": 0.35, "net_spin_moment_mu_B": 1, "new_bonds_angstrom": {"H110–Si209": 1.55, "O185–Si209": 1.78}, "broken_bonds_angstrom": {"Si7–H110": 2.29}}, {"eV_higher": 0.39, "net_spin_moment_mu_B": 1, "new_bonds_angstrom": {"Si129–Si209": 2.37, "O155–Si209": 1.86, "O189–Si209": 1.62}, "broken_bonds_angstrom": {"Si129–O189": 3.24}}]}}, {"charge": "0", "formation_energy_eV": {"HSE06": 1.68, "HISS": 1.69, "r²SCAN": 1.65}, "in_HSE06": {"net_spin_moment_mu_B": 0, "atoms": [{"atom": "Si209", "bonds_angstrom": {"O155": 1.615, "O184": 1.616, "O189": 1.628, "Si5": 2.298}, "bond_angles_degrees": [98.5, 102.0, 109.1, 111.3, 117.0, 119.9], "iao_charge": 1.48}, {"atom": "Si5", "bonds_angstrom": {"Si209": 2.298, "Si14": 2.382, "Si13": 2.387, "Si6": 2.41}, "bond_angles_degrees": [97.5, 100.1, 107.0, 108.0, 114.4, 129.8], "iao_charge": -0.16, "iao_charge_in_the_clean_stack": 1.07}, {"atom": "O155", "bonds_angstrom": {"Si120": 1.606, "Si209": 1.615}, "bond_angles_degrees": [151.8], "iao_charge": -0.93, "iao_charge_in_the_clean_stack": -0.91}, {"atom": "O184", "bonds_angstrom": {"Si209": 1.616, "Si136": 1.625}, "bond_angles_degrees": [131.4], "iao_charge": -0.93, "iao_charge_in_the_clean_stack": -0.89}, {"atom": "Si6", "bonds_angstrom": {"O156": 1.65, "Si9": 2.317, "Si16": 2.342, "Si5": 2.41}, "bond_angles_degrees": [97.7, 104.0, 108.0, 112.0, 117.1, 117.6], "iao_charge": 0.58, "iao_charge_in_the_clean_stack": 1.06}, {"atom": "Si136", "bonds_angstrom": {"O165": 1.615, "O150": 1.62, "O184": 1.625, "O162": 1.643}, "bond_angles_degrees": [100.8, 104.7, 105.1, 111.2, 117.0, 118.2], "iao_charge": 1.84, "iao_charge_in_the_clean_stack": 1.86}, {"atom": "O189", "bonds_angstrom": {"Si129": 1.608, "Si209": 1.628}, "bond_angles_degrees": [146.6], "iao_charge": -0.92, "iao_charge_in_the_clean_stack": -0.92}], "new_bonds_angstrom": {"Si5–Si6": 2.41, "Si5–Si209": 2.3, "Si136–O184": 1.62, "O155–Si209": 1.61, "O184–Si209": 1.62, "O189–Si209": 1.63}, "broken_bonds_angstrom": {"Si5–O155": 3.07, "Si5–O184": 3.25, "Si6–O184": 3.72, "Si136–O189": 3.02}, "largest_move_of_a_host_atom_angstrom": {"within 5 Å": 2.56, "beyond": 0.84}, "included_correction_for_periodic_images_eV": 0.0, "near_atoms_angstrom": {"Si209": [0.0, 0.0, 0.0], "O155": [-1.24, -1.01, -0.21], "O184": [0.14, 1.22, -1.05], "O189": [1.38, -0.78, -0.35], "Si5": [-0.36, 0.77, 2.13], "Si136": [0.96, 1.35, -2.45], "Si129": [2.39, -1.97, 0.04], "Si120": [-2.79, -1.3, -0.54], "O150": [0.34, 0.19, -3.4], "Si14": [0.22, -1.22, 3.29], "O185": [1.48, -3.18, 0.61], "Si6": [1.3, 2.51, 2.24], "O202": [-3.54, 0.09, -0.86], "O156": [1.95, 3.02, 0.81], "O162": [2.6, 1.25, -2.39], "O154": [3.26, -1.45, 1.3], "O170": [-2.7, -2.27, -1.81], "O165": [0.64, 2.88, -2.85], "Si13": [-2.36, 1.61, 3.14], "Si9": [2.93, 1.32, 3.38], "Si16": [0.23, 4.25, 3.39]}}, "change of HSE06's formation energy in a cell of twice the area, eV": 0.06, "higher_forms_without_the_electronic_search": {"r²SCAN": [{"eV_higher": 0.15, "net_spin_moment_mu_B": 0, "new_bonds_angstrom": {"Si5–Si120": 2.38, "Si5–Si209": 2.35, "Si136–O155": 1.63, "O155–Si209": 1.61, "O184–Si209": 1.62, "O189–Si209": 1.63}, "broken_bonds_angstrom": {"Si5–O155": 3.44, "Si5–O184": 3.19, "Si120–O155": 3.66, "Si136–O189": 3.24}}, {"eV_higher": 0.49, "net_spin_moment_mu_B": 0, "new_bonds_angstrom": {"Si5–Si120": 2.37, "Si6–Si209": 2.35, "Si136–O184": 1.62, "O155–Si209": 1.61, "O184–Si209": 1.61, "O189–Si209": 1.63}, "broken_bonds_angstrom": {"Si5–O184": 4.27, "Si6–O184": 3.08, "Si120–O155": 2.83, "Si136–O189": 3.34}}, {"eV_higher": 0.59, "net_spin_moment_mu_B": 0, "new_bonds_angstrom": {"Si8–Si209": 2.46, "O185–Si209": 1.63}, "broken_bonds_angstrom": {"Si8–O185": 3.26}}, {"eV_higher": 0.72, "net_spin_moment_mu_B": 0, "new_bonds_angstrom": {"Si6–Si209": 2.41, "Si136–Si209": 2.36, "O184–Si209": 1.64, "O189–Si209": 1.64}, "broken_bonds_angstrom": {"Si6–O184": 3.15, "Si136–O189": 2.89}}, {"eV_higher": 0.86, "net_spin_moment_mu_B": 0, "new_bonds_angstrom": {"Si5–Si120": 2.35, "Si136–Si209": 2.28, "O155–Si209": 1.62, "O184–Si209": 1.61, "O189–Si209": 1.62}, "broken_bonds_angstrom": {"Si5–O184": 3.6, "Si120–O155": 2.72, "Si136–O189": 2.97}}, {"eV_higher": 0.98, "net_spin_moment_mu_B": 0, "new_bonds_angstrom": {"Si8–Si209": 2.38, "O185–Si209": 1.65}, "broken_bonds_angstrom": {"Si8–O185": 2.87}}, {"eV_higher": 1.65, "net_spin_moment_mu_B": 0, "new_bonds_angstrom": {"Si5–Si209": 2.36, "Si136–Si209": 2.37, "O155–Si209": 1.64, "O189–Si209": 1.64}, "broken_bonds_angstrom": {"Si5–O155": 3.17, "Si136–O189": 2.74}}, {"eV_higher": 1.73, "net_spin_moment_mu_B": 0, "new_bonds_angstrom": {"Si5–Si209": 2.3, "O184–Si209": 1.63}, "broken_bonds_angstrom": {"Si5–O184": 3.16}}, {"eV_higher": 2.28, "net_spin_moment_mu_B": 0, "new_bonds_angstrom": {"Si129–Si209": 2.34, "O189–Si209": 1.67}, "broken_bonds_angstrom": {"Si129–O189": 3.05}}, {"eV_higher": 2.4, "net_spin_moment_mu_B": 0, "new_bonds_angstrom": {"H110–Si209": 1.51, "O185–Si209": 1.77}, "broken_bonds_angstrom": {"Si7–H110": 2.51}}]}}], "to_add_to_HSE06's_formation_energies_eV": {"with Si from amorphous SiO₂ that is in equilibrium with the element O": 8.58}, "agreement_of_the_functionals": {"formation_energies_of_one_sign": "3 of 3"}, "run_times": ["r²SCAN relaxation in our DFT code (208 atoms): 37 s on 16 vCPUs (AMD EPYC).", "search of the defect's forms with the learned potential PET-MAD, 2 runs (209 atoms): 377 to 617 s each on 16 vCPUs (AMD EPYC).", "r²SCAN single point with a search for lower states in our DFT code (208 atoms): 97 s on 16 vCPUs (AMD EPYC).", "r²SCAN rough single points on the proposed forms in our DFT code, 8 runs (209 atoms): 81 to 190 s each on 16 vCPUs (AMD EPYC 9755, Intel Xeon 6975P-C, Intel Xeon Platinum 8488C).", "r²SCAN relaxation in our DFT code, 39 runs (208 to 209 atoms): 11 to 27 s each on one H100.", "relaxations with a learned potential, and not DFT, 6 runs (209 atoms): 8 to 15 s each on one shared H100.", "r²SCAN single point with a search for lower states in our DFT code, 4 runs (209 atoms): 11 to 12 s each on one H100.", "HSE06 relaxation in our DFT code (208 atoms): 221 s on 16 vCPUs (AMD EPYC).", "HSE06 single point with a search for lower states in our DFT code, 5 runs (208 to 209 atoms): 29 to 34 s each on one H100.", "HSE06 relaxation in our DFT code, 7 runs (209 to 417 atoms): 14 to 73 s each on one H100.", "HISS single point with a search for lower states in our DFT code, 3 runs (209 atoms): 44 s each on one H100.", "HISS single point with a search for lower states in our DFT code (208 atoms): 58 s on one H200.", "TASK single point with a search for lower states in our DFT code, 3 runs (209 atoms): 11 to 12 s each on one H100.", "TASK single point with a search for lower states in our DFT code (208 atoms): 91 s on 16 vCPUs (AMD EPYC).", "HSE06 relaxation in our DFT code (416 atoms): 40 s on one H200."]}